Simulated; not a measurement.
{"formula": "V2O3", "space_group": "R-3c", "property": "sound speeds, the Debye temperature, and rough estimates of the thermal conductivity", "method": {"name": "Christoffel's equation for sound, starting from the crystal as relaxed in revPBE", "program": "dft", "run_in": "revPBE", "by_quantity": ["Debye temperature, longitudinal speed of sound, transverse speed of sound: revPBE, from the elastic constants"], "in_general": "The elastic constants, from strained cells in the ground state's own method, give the speeds and the Debye temperature. Cahill's model gives the conductivity of a glass, and Slack's formula a rough one for the crystal, with no scattering calculated and the anharmonicity guessed from Poisson's ratio. In our test on 51 measured crystals, with r²SCAN's elastic constants, Slack's was typically off by a factor of 2.6, either way. The ground state's own program gives the stresses. Our own scripts fit the elastic constants to them, and apply the published formulas.", "caveats": ["The ground state's runs didn't search the filling of the open d or f shell, so a state of lower energy, perhaps with a gap, may have been missed."]}, "structure": {"cell": {"a": 4.939, "c": 14.341}, "sites": [["V", "12c", 0, 0, 0.1564], ["O", "18e", 0.319, 0, 0.25]], "relaxed_in": "revPBE", "starting_structure": "a measured one from the Crystallography Open Database"}, "values": {"longitudinal_sound_speed_of_a_polycrystal_in_km/s": 8.05, "shear_sound_speed_of_a_polycrystal_in_km/s": 4.36, "Debye_mean_of_the_sound_speeds_in_km/s": 4.83, "highest_sound_speed_in_any_direction_in_km/s": 8.63, "lowest_sound_speed_in_any_direction_in_km/s": 3.9, "acoustic_impedance_of_a_polycrystal_in_MRayl": 39.7, "Debye_temperature_from_the_elastic_constants_in_K": 666, "least_lattice_thermal_conductivity_at_300_K_by_Cahill's_model_in_W/(m_K)": 1.47, "lattice_thermal_conductivity_at_300_K_by_Slack's_formula_in_W/(m_K)": null}, "notes_on_the_results": {"notes": ["Sound, from the elastic constants by the DFT code's revPBE: in a polycrystal 8.05 km/s lengthwise and 4.36 in shear, from a bulk modulus of 195 GPa, a shear modulus of 93.6 GPa and a density of 4.93 g/cm³. Its acoustic impedance is 39.7 MRayl.", "The three waves' speeds in km/s are 7.63, 5.07 and 3.96 along a; 8.14, 4.98 and 4.98 along c. Over all directions they range from 3.90 to 8.63.", "Debye temperature: 666 K, from a mean speed of 4.83 km/s, which is over the single crystal's directions and weights the slowest waves most.", "Cahill's model gives 1.47 W/(m K) at 300 K for the conductivity that its lattice would have as a glass, which is roughly the least that it could have.", "In revPBE it is a metal, whose electrons carry and scatter heat, so Slack's estimate is left out."]}, "run_times": {"this_calculation": ["revPBE relaxation in a fixed cell for the elastic constants, 9 runs (20 atoms, 770 k-points, spin-polarised): from 3.7 min (5 steps) to 15 min (7 steps) on 16 vCPUs, summing to 71 min."]}}